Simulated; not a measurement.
{"fragment": "SiH2F2", "formula": "SiH2F2", "face": "CoSi(100)", "about": "Part of a network of reactions for the thermal atomic layer deposition of CoSi on itself. The slab was cut from the crystal at rev-vdW-DF2's lattice (a = 4.419 Å), and is 7.5 Å thick, with its lowest 50% of atoms held and Co and Si outermost. In rev-vdW-DF2 it had the lowest surface energy, by only 1 to 3%, of 29 endings of 6 low-index faces that aren't polar, each in its smallest cell, at chemical potentials midway between those of the film's equilibria with its two neighbouring solids. In rev-vdW-DF2's tests of this slab with Cl, CO and an adatom, a finer k-mesh than the energies' moved an energy of adsorption by up to 0.008 eV (0.5%), a wider cell (where the site was the same) by 0.005 eV (0.3%), and more held layers by 0.01 eV (0.7%), where the percentages are of those energies' mean size. The clean slab has no moment in rev-vdW-DF2, but r²SCAN+rVV10 has a magnetic state that is 20 meV an atom lower, which isn't used.", "method": "Plane-wave PAW DFT. rev-vdW-DF2 made the structures and vibrations, from starts that learned potentials proposed, and r²SCAN+rVV10, optB88-vdW and RPBE are single points on those structures. optB88-vdW is close kin to rev-vdW-DF2, so their agreement shows little, and RPBE has no dispersion, so it binds large fragments too weakly. A star marks what is adsorbed. Each fragment is alone in its cell on a clean face, where a film that grows is crowded and rough. Energies are electronic, with no zero-point energy unless they say so. The slab is Co48Si48, with its lowest 48 atoms held, in a cell of 1.17 nm² by 25 Å, with a dipole correction. Its k-mesh is 2×2 shifted for structures and 3×3 for energies, which are extrapolated from a Gaussian smearing of 0.2 eV. Each energy had a search for lower electronic states. rev-vdW-DF2's also tested for a magnet, and the other methods have spin only where it found one. Free molecules and solids were relaxed in rev-vdW-DF2 too, in cells and meshes of their own, and each method has one cutoff for them and the slab. Atoms count as bonded within 1.22 times the sum of their covalent radii plus 0.1 Å, and hollows of different stacking aren't told apart. Wavenumbers are with the slab held still, so by the reduced mass the stretch of a bond to one of its atoms is too low, by up to about half where that atom is much the lighter.", "search": "The learned potential PET-MAD relaxed 112 starts, which were made by bringing the free molecule down onto the face, and as that could put its centre on the slab, 48 more that were docked. It then tried 64 changes to the lowest. Another learned potential relaxed 144 more starts. DFT relaxed 5 of the proposed structures.", "known_errors": ["Against 9 binding energies of H, O and small molecules on Ru, Rh and Ir, derived from measurements, the mean absolute error was 0.33 eV (29% of the mean size) in rev-vdW-DF2, 0.49 (43%) in r²SCAN+rVV10, 0.33 (29%) in optB88-vdW and 0.29 (25%) in RPBE. In rev-vdW-DF2, all of them were too strong. RPBE's error is mostly that of NH₃ and two alkanes, which it binds too weakly or not at all. In rev-vdW-DF2, 7 differences between them of over 0.2 eV (0.61 on average) were 25% off, and 100% had the right sign. So rev-vdW-DF2 missed our pass mark (0.2 eV and 25%, with differences under 50% off and 85% right in sign). Trends between faces are barely tested. No measured case had a halogen, a precursor or a large ligand, or was on Mo or a compound.", "A random 75 early fragments were searched again, about three times as hard and from another seed. In rev-vdW-DF2 that found a state over 0.1 eV lower (3% of a mean formation energy) in 6 of them, by at most 0.8 eV. The larger ones among them had had about 50 to 65 starts on PET-MAD, where later ones have 112."], "first_starts_that_became_something_else_on_PET-MAD": {"SiHF2* + H*": 23}, "adsorption_energy_eV": {"reaction": "SiH2F2(g) → SiH2F2*", "rev-vdW-DF2": -1.21, "r²SCAN+rVV10": -1.45, "optB88-vdW": -1.16, "RPBE": -0.66, "range": "0.79 eV, 71% of their mean size (0.29 eV without RPBE)", "signs": "agree"}, "formation_energy_eV": {"reaction": "2 HF(g) + SiH4(g) → SiH2F2* + 2 H2(g)", "rev-vdW-DF2": -3.68, "r²SCAN+rVV10": -4.05, "optB88-vdW": -3.74, "RPBE": -2.88, "range": "1.17 eV, 33% of their mean size (0.37 eV without RPBE)", "signs": "agree"}, "desorption": {"about": "Whole, by detailed balance with an ideal gas, assuming that every collision sticks with no barrier, on 15 sites a nm². It may react sooner. The adsorbate's atoms vibrate harmonically on a rigid slab, with imaginary modes and those under 50 cm⁻¹ raised to that, which understates the entropy of what is loosely bound.", "°C": [200, 300, 400], "rev-vdW-DF2_zero_point_change_on_adsorbing_eV": -0.0, "free_energy_of_adsorption_at_10_Pa_eV": {"rev-vdW-DF2": [-0.01, 0.23, 0.47], "r²SCAN+rVV10": [-0.25, -0.01, 0.23], "optB88-vdW": [0.04, 0.28, 0.52], "RPBE": [0.54, 0.78, 1.01]}, "log10_rate_constant_per_s": {"rev-vdW-DF2": [3.8, 6.0, 7.4], "r²SCAN+rVV10": [1.3, 3.9, 5.6], "optB88-vdW": [4.4, 6.4, 7.8], "RPBE": [9.7, 10.8, 11.5], "range": [8.4, 6.9, 5.9], "range_without_RPBE": [3.1, 2.5, 2.2]}}, "in_rev-vdW-DF2": {"bonded": "Si to 1 Co; H to 1 Co", "bonds_to_the_slab_Å": {"Si2–Co(s)": [2.27], "H4–Co(s)": [1.51]}, "own_bonds_Å": {"F1–Si2": 1.61, "Si2–H3": 1.5, "Si2–H4": 1.83, "Si2–F5": 1.62}, "bader_charge_e": -0.11, "bader_charges_e": {"F1": -0.86, "Si2": 2.52, "H3": -0.65, "H4": -0.27, "F5": -0.86}, "work_function_eV": {"clean": 4.79, "with_it": 5.42}, "d_band_centre_of_the_bonded_atoms_when_clean_eV": -1.05, "largest_move_of_a_slab_atom_Å": 0.17, "wavenumbers_cm-1": "39 52 55 159 180 312 340 531 771 791 796 849 869 1895 2068", "poses_and_their_eV_above_it_on_the_structures_mesh": [["Si to 1 Co; H to 1 Co", 0.0], ["Si to 1 Co; H to 1 Co", 0.05], ["Si to 1 Co; H to 1 Co", 0.1]], "structure_Å": "F1 0.00 0.00 3.15; Si2 -1.21 0.50 2.21; H3 -2.22 -0.61 2.28; H4 -0.10 1.69 1.37; F5 -1.92 1.71 3.02; Co(s) -0.61 1.07 0.09"}, "doubts": ["Some of these results are doubtful; see the notes after them."], "notes_on_the_results": {"doubts": ["In DFT 1 of its 5 starts didn't stay whole, and the lowest of those became SiHF2* + H*, so this minimum may be a high and short-lived one, whose energy is no guide to how strongly the face binds it."]}, "run_times": ["a search for a fragment's poses with the learned potential PET-MAD (101 atoms): 843 s on 16 vCPUs (AMD EPYC).", "relaxations with a learned potential, and not DFT (101 atoms): 14 s on one shared H100.", "rev-vdW-DF2 relaxation of a slab, 6 runs (96 to 101 atoms): 26 to 241 s each on 16 vCPUs (AMD EPYC, Intel Xeon).", "rev-vdW-DF2 single point on a slab, with a search for lower electronic states, 3 runs (96 to 101 atoms): 18 to 1,656 s each on 16 vCPUs (AMD EPYC, Intel Xeon).", "r²SCAN+rVV10 single point on a slab, with a search for lower electronic states, 2 runs (96 to 101 atoms): 158 to 173 s each on 16 vCPUs (AMD EPYC).", "optB88-vdW single point on a slab, with a search for lower electronic states, 2 runs (96 to 101 atoms): 42 to 54 s each on 16 vCPUs (AMD EPYC).", "RPBE single point on a slab, with a search for lower electronic states, 2 runs (96 to 101 atoms): 36 to 57 s each on 16 vCPUs (AMD EPYC, Intel Xeon).", "rev-vdW-DF2 force constants of an adsorbate by finite differences in the DFT code (101 atoms): 383 s on 16 vCPUs (AMD EPYC)."]}